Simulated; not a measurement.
{"formula": "Tl2BaFe3F12", "space_group": "C2/m", "property": "effective masses", "method": {"name": "r²SCAN+U without spin–orbit coupling or phonons, as the bare bands' conductivity masses, averaged over each edge's carriers at 300 K", "program": "The DFT code and BoltzTraP2 26.3.1"}, "notes": ["A carrier's mass is the harmonic mean over directions.", "The distance to the next band is the least at one k-point, among the states within 0.1 eV of the edge.", "The masses are averaged over magnetic domains.", "A density-of-states mass is that of one band with both spins which would hold as many carriers.", "The moments are held in their order, which a real crystal may have lost at 300 K. Another order, even of nearly the same energy, can halve or double a heavy mass.", "Values are capped at 50 mₑ. A heavier mass is only rough, and the interpolation's noise can make it far too light.", "These masses can depend strongly on the U, and with the same U two codes differed by a quarter in one of our tests. Real carriers in such a crystal may hop as small polarons, which are left out.", "Coordinates of k are in the reciprocal axes of the conventional cell.", "The remaining notes are on the crystal's structure and ground state.", "In our tests on five chlorides and bromides, the gap in r²SCAN with a U was up to 1.5 eV too narrow. We have tested no fluoride, whose gap may be several eV too narrow.", "r²SCAN+U can choose the wrong magnetic order, or give one to a crystal that really has none.", "With a U, an order of the d orbitals can distort a crystal far more than it really does."], "caution": "Some of these results are doubtful; see the notes after them.", "structure": {"cell": {"a": 12.295, "b": 7.59, "c": 7.238, "beta": 120.76}, "sites": [["Tl", "4i", 0.3712, 0, 0.6007], ["Ba", "2a", 0, 0, 0], ["Fe", "2c", 0, 0, 0.5], ["Fe", "4e", 0.25, 0.25, 0], ["F", "4i", 0.1343, 0, 0.4309], ["F", "4i", 0.2691, 0, 0.0907], ["F", "8j", 0.0881, 0.1895, 0.7523], ["F", "8j", 0.1609, 0.2822, 0.1501]], "relaxed_in": "r²SCAN+U (U = 2.5 eV on Fe)", "starting_structure": "a calculated one from the Alexandria database"}, "values": {"electron_mass_mₑ": 44, "electron_masses_by_direction_mₑ": {"at 22° from the normal to the ab plane": 21, "along b": "over 50", "along [10−1]": "over 50"}, "electron_density_of_states_mass_mₑ": 12, "effective_density_of_conduction_states_at_300_K_per_cm3": 1.1e+21, "conduction_bottom_at": "zone-boundary point k = (0.5, 0.5, −0.5)", "distance_to_the_next_conduction_band_of_its_spin_eV": 0.06, "distance_to_the_conduction_bottom_of_the_other_spin_eV": 0.09, "hole_mass_mₑ": 28, "hole_masses_by_direction_mₑ": {"at 21° from the normal to the ab plane": 12, "along b": 38, "along [10−1]": "over 50"}, "hole_density_of_states_mass_mₑ": 13, "effective_density_of_valence_states_at_300_K_per_cm3": 1.1e+21, "valence_top_at": "zone-boundary point k = (0.5, 0.5, −0.5)", "distance_to_the_next_valence_band_of_its_spin_eV": 2.27, "distance_to_the_valence_top_of_the_other_spin_eV": 1.58}, "ground_state": {"method": "r²SCAN+U", "program": "dft", "energy_above_hull_meV_per_atom": 8, "magnetic_order": "ferrimagnetic", "kind_of_order_is_decided_in_this_method": false}, "notes_on_the_results": {"notes": ["Electrons, whose edge lies at the zone-boundary point k = (0.5, 0.5, −0.5): 21.2 mₑ at 22° from the normal to the ab plane, 52 along b and 640 along [10−1], with a harmonic mean of 44.1. Their density-of-states mass, that of one band with both spins which would hold as many carriers as all their valleys do, is 12.3 mₑ. At the edge's own wavevector, the next band of its spin lies 0.20 eV higher. Among the states within 0.1 eV of the edge, that vertical distance falls to about 0.06 eV. The other spin's edge lies about 0.09 eV higher.", "Holes, whose edge lies at the zone-boundary point k = (0.5, 0.5, −0.5): 12.4 mₑ at 21° from the normal to the ab plane, 38.5 along b and 3900 along [10−1], with a harmonic mean of 28.0. Their density-of-states mass, that of one band with both spins which would hold as many carriers as all their valleys do, is 12.6 mₑ. At the edge's own wavevector, the next band of its spin lies 2.43 eV lower. Among the states within 0.1 eV of the edge, that vertical distance falls to about 2.27 eV. The other spin's edge lies about 1.58 eV lower.", "The gap of these bands, 0.64 eV, is well under HSE06's, 1.22, but HSE06 can overstate the gaps of such compounds, so either may be the nearer.", "The remaining notes are on the crystal's structure and ground state.", "The crystal's relaxation began in space group R-3m with 18 atoms in the primitive cell, and didn't keep that symmetry.", "The magnetic order is undecided, since the lowest states are too close to rank with confidence."], "on_the_method": {"known_error": "We have no test on magnets or on bands as narrow as its electrons' and holes', whose masses depend strongly on the functional and the U, and whose real carriers often hop as small polarons."}}, "run_times": {"this_property": ["r²SCAN+U single point with band energies, 4 runs (18 atoms, 144 k-points, spin-polarised): from 28 s (bands at 112 k-points) to 1.8 min (bands at 320 k-points) on 16 vCPUs, summing to 4.7 min.", "BoltzTraP2, band interpolation and Boltzmann transport (18 atoms, 7 bands, 151 irreducible k-points): 3 s on 4 vCPUs (Intel Xeon).", "Together these used 76 vCPU-minutes."]}}